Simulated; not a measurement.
{"film": "amorphous Ga₂O₃", "defect": "an oxygen vacancy", "series": "Oxygen vacancies in amorphous Ga₂O₃, from site to site", "method": "Plane-wave PAW DFT in our DFT code, at the one k-point (¼, ¼, ¼) and at the film's own fixed lattice. r²SCAN found the structures, with the middle of a smooth cutoff at 330 eV in the searches and then at 540 eV. HSE06, DD-PBE0 and HISS are single points at those structures, at 510 eV. DD-PBE0 has 1/ε∞ = 0.307 of exact exchange, by the film's calculated ε∞, and HISS is a double range-separated hybrid. An even number of electrons was relaxed without spin, and then tested for a lower magnetic state in r²SCAN, but in the hybrids only at saddles with a narrow gap. \"HSE06, relaxed\" is no single point, but has each structure converged again in HSE06. At each charge DFT relaxed starting structures about the site, and for a full shell that stayed there a learned potential proposed more. The lowest form at the site was taken, which needn't be the lowest in the cell. Where hops were searched, it then settled, step by step, into any lower minimum that it reaches with its electrons kept, either over less than 0.2 eV or, if that minimum is no hop away, by a way no higher than its lowest hop. Values are for the settled form unless they say otherwise. A vacancy lies at that O site of the perfect film which is left over when all O are matched to those by the least movement, so it can move while trapped electrons stay on some of the same metals. An ionised one often settles at another site, and its main level then includes that move. Annealing, which wasn't done, would let an ionised one find lower sites and the glass close up further about it, and so raise its levels. A formation energy has the Fermi level at the conduction edge, counts O from ½O₂ and H from ½H₂ at rest, and has Kumagai and Oba's correction for a charge's images. A level (q/q′) is the Fermi level at which those charges tie. Levels are counted from the same method's conduction edge in the perfect cell, with its atoms at rest, so a negative one is in the gap and a positive one in the band. That edge is at Γ, from a 2×2×2 mesh. Electrons that spread over more than a quarter of the atoms are the band's, and give no value. Atoms' shares and charges, lengths and harmonic wavenumbers are r²SCAN's. A free energy adds the ideal gas and three modes for each atom that comes or goes, and no other change in the film's vibrations or edges. To see whether the glass itself had relaxed, each full shell's form was undone, with any missing O put back in the best of up to 25 holes. A form one hop away wasn't, and may include such a gain. It's the end of one of the lowest few hops, and others may end lower. In, Ga and Zn count as bonded to O within 2.65, 2.35 and 2.5 Å, and to H within 2.45, 2.2 and 2.25. A bond to O is broken or made if it passes that by 0.15 Å on both sides. Coordinates are in Å from the O, the vacant site, the H or the middle of two H.", "film's_making": "The film is modelled by 8 cubic, periodic and stoichiometric cells of 180 atoms, with no surface and no hydrogen of their own. A learned potential cooled each from a melt, at 10 K/ps from 1,900 to 700 K, at no pressure. r²SCAN relaxed the cells to zero pressure, though a cube keeps a shear stress of about 1 GPa, and aged them: it put a vacancy (neutral, and +2) or a proton at each O, or a hydride beside each metal atom, relaxed, undid that and relaxed again, and kept any form that was over 0.04 eV lower with no O–O or metal–metal bond. A wider search can still find lower ones. A sputtered or ALD film isn't made so, and its structure may differ.", "known_errors": "At 34 sites r²SCAN's search was repeated with twice the effort and another seed. Of their 60 forms, 49 kept their energy within 0.05 eV. Seven came out lower, by up to 0.4 eV (about 30% of r²SCAN's gap), and four higher, by up to 0.75. Forms in five compositions were relaxed again in cells eight times as large, in r²SCAN at the lower cutoff and with no new search. Some bare vacancies then gave their electrons to the band, and fell by 0.4 to 1.5 eV (30% of r²SCAN's gap or more), so the small cell can hold forms that a film wouldn't. They were all three neutral ones whose filled level lay within 0.3 eV of the conduction edge, three of 13 from there to 0.7, and seven of nine at +1 within 0.6, but none of 13 deeper forms. With electrons kept at the defect, 39 levels moved by 0.05 eV (root mean square; 4% of that gap), and 81 formation energies by 0.06, but 20 others, in which more than five atoms move over 0.5 Å, by 0.18 (15%). At the same structures, 16 r²SCAN levels differed in VASP by 0.04 eV, and 40 formation energies by 0.07 (root mean squares; 3 and 5% of the gap). From each method's conduction edge, 29 levels lay on average 0.57 eV higher in r²SCAN than in the RPA with G₀W₀'s edge, and 0.40 higher in HSE06 (19 and 14% of G₀W₀'s gap). DD-PBE0's and HISS's differed from the RPA's by 2 and 5% of it (root mean squares), though their gaps are 17% wider. Where the ionised vacancy barely stays at its site, how far it settles depends on the search. ", "lab_check": "We found no measured thermodynamic level or formation energy of this defect in an amorphous film, so those and their trends with composition are unchecked. In crystalline ZnO, each method makes the vacancy deep, with no stable +1 charge, as is observed. Its filled level's depth there was 32% (1.0 eV) less than its absorption peak's energy in HSE06, which misses our bar of 0.8 eV, and 9 to 11% less in DD-PBE0 and HISS. With no bar set, 53 neutral vacancies' filled levels in amorphous InGaZnO₄ were compared with the mean optical depths of states in two sorts of transistor, which were put down to vacancies only by comparison with DFT. On average HSE06's were 17 and 31% too shallow, DD-PBE0's 36 and 13% too deep, and HISS's within 15%. HSE06's gap of amorphous InGaZnO₄ is 21% under measured ones, and DD-PBE0's and HISS's are 8 to 9% over.", "cell": {"atoms": "Ga72 O108", "side_Å": 12.74, "film's_density_g/cm³": 5.26}, "site": "cell 3, site 144 (Ga3), an O that was chosen at random, apart from its cell's others", "that_O_in_the_perfect_film": {"its_metals_(and_how_many_O_each_has)": "Ga at 1.86 Å (5 O), Ga at 1.89 Å (5 O), Ga at 1.96 Å (5 O)", "Bader_charge_e": -1.32, "electron's_potential_energy_over_the_mean_at_O_eV": -0.2, "atoms_within_3.5_Å_xyz": "O 0.00 0.00 0.00; Ga -0.80 0.76 1.50; Ga 0.64 0.07 -1.78; Ga 1.32 -1.17 0.86; O 2.09 -1.29 -0.91; O 0.15 -0.78 2.55; O -0.92 0.89 -2.61; O 2.44 0.05 1.75; O -0.92 2.74 0.96; O 2.23 1.07 -1.90; O -2.60 0.47 1.91; O 0.79 -2.96 1.13; O -3.18 -0.46 -0.75; O -1.50 -2.86 -0.71; O 0.14 1.64 2.90; Ga -2.63 0.72 -1.94; O 2.14 2.46 0.81; O 0.73 -1.34 -3.06"}, "cell's_gap_eV": {"r²SCAN": 2.41, "HSE06": 3.58, "DD-PBE0": 4.88, "HISS": 4.64, "HSE06, relaxed": 3.61}, "calculated_static_permittivity_in_the_correction": 11.1, "charges": [{"charge": "+2", "starting_structures": "31, of which 14 went to another place or bonding", "has_settled_at_another_O_site": {"its_metals_(and_how_many_O_each_has)": "Ga at 1.85 Å (5 O), Ga at 1.85 Å (5 O), Ga at 1.90 Å (5 O)", "Bader_charge_e": -1.33, "electron's_potential_energy_over_the_mean_at_O_eV": 0.05}, "from_the_chosen_site_Å": 5.27, "film's_change": {"furthest_move": "O by 1.90 Å", "move_over_0.5_Å": "9 O and 7 Ga", "bonds_broken": "9 Ga–O", "bonds_made": "9 Ga–O"}, "atoms_within_3.5_Å_xyz": "O 0.22 1.42 0.18; Ga -1.30 0.51 0.82; O -0.41 -1.24 1.00; Ga 1.88 0.75 0.33; Ga -0.23 -2.15 -0.61; O -1.20 -1.04 -1.83; O 1.51 -1.65 -1.30; O -2.90 0.06 -0.11; O 2.43 -0.26 1.71; Ga -1.05 0.54 -2.83; O -2.03 2.29 0.87; O 0.81 0.80 -3.00; O 2.93 0.84 -1.18; O -2.08 0.13 2.55; Ga -0.41 3.20 0.79; O -1.70 2.04 -2.00; Ga -1.35 -1.61 2.68", "formation_energy_eV": {"r²SCAN": 3.83, "HSE06": 4.17, "DD-PBE0": 5.36, "HISS": 5.36, "HSE06, relaxed": 4.22}, "of_which_the_images'_correction_in_r²SCAN_eV": 0.34, "a_lower_form_one_hop_away": {"hop": "the vacancy moves", "barrier_in_r²SCAN_eV": 0.85, "formation_energy_eV": {"r²SCAN": 3.64, "HSE06": 3.83, "DD-PBE0": 4.86, "HISS": 4.6, "HSE06, relaxed": 3.89}}, "formation_energy_at_the_chosen_site,_before_it_settles_eV": {"r²SCAN": 5.11, "HSE06": 5.44, "DD-PBE0": 6.59, "HISS": 6.53}}, {"charge": "+1", "starting_structures": "7, of which 1 gave electrons to the conduction band", "trapped_electrons": {"of_the_highest_filled_level": "Ga with 3 O has 46% (and gains 0.61 e)"}, "film's_change": {"furthest_move": "Ga by 1.33 Å", "move_over_0.5_Å": "3 Ga and 2 O", "bonds_broken": "5 Ga–O", "bonds_made": "5 Ga–O"}, "trapped_electrons'_Kohn–Sham_level_eV": {"r²SCAN": -1.26, "HSE06": -1.88, "DD-PBE0": -3.03, "HISS": -2.58, "HSE06, relaxed": -1.89}, "formation_energy_eV": {"r²SCAN": 5.11, "HSE06": 5.28, "DD-PBE0": 5.91, "HISS": 6.04, "HSE06, relaxed": 5.3}, "of_which_the_images'_correction_in_r²SCAN_eV": 0.12}, {"charge": "0", "starting_structures": "26", "trapped_electrons": {"of_the_highest_filled_level": "Ga with 3 O has 26% (and gains 0.80 e), Ga with 3 O has 16% (and gains 0.50 e)", "closest_of_those_metals": "Ga–Ga at 2.46 Å, against 2.94 in the perfect film"}, "film's_change": {"furthest_move": "Ga by 1.34 Å", "move_over_0.5_Å": "3 Ga and 3 O", "bonds_broken": "7 Ga–O", "bonds_made": "3 Ga–O"}, "atoms_within_3.5_Å_xyz": "Ga 1.11 -1.02 0.69; Ga -0.79 0.18 1.68; O 2.08 -1.29 -0.88; O 2.31 0.02 1.74; O -2.97 -0.43 -0.52; Ga -2.40 0.64 -1.81; O -0.90 0.89 -2.89; O 2.25 1.09 -1.96; O 0.77 -2.84 1.23; Ga 0.91 0.48 -3.04; O 0.06 -0.79 3.14; O -1.47 -2.82 -0.64; O 0.00 1.60 2.83; O -2.64 0.46 2.02; O 2.16 2.50 0.76; O -0.80 3.16 0.93", "trapped_electrons'_Kohn–Sham_level_eV": {"r²SCAN": -1.67, "HSE06": -2.42, "DD-PBE0": -3.57, "HISS": -3.12, "HSE06, relaxed": -2.44}, "formation_energy_eV": {"r²SCAN": 4.42, "HSE06": 4.23, "DD-PBE0": 4.29, "HISS": 4.42, "HSE06, relaxed": 4.23}, "a_lower_form_one_hop_away": {"hop": "the vacancy moves", "barrier_in_r²SCAN_eV": 1.44, "formation_energy_eV": {"r²SCAN": 4.19, "HSE06": 4.07, "DD-PBE0": 4.23, "HISS": 4.56, "HSE06, relaxed": 4.07}}}], "level_(+2/0)_from_the_conduction_edge_eV": {"r²SCAN": 0.29, "HSE06": 0.03, "DD-PBE0": -0.54, "HISS": -0.47, "HSE06, relaxed": 0.0}, "that_level_with_the_lower_forms_one_hop_away_eV": {"r²SCAN": 0.27, "HSE06": 0.12, "DD-PBE0": -0.31, "HISS": -0.02, "HSE06, relaxed": 0.09}, "stable_charge_at_the_conduction_edge,_before_any_hop": {"r²SCAN": "+2", "HSE06": "+2", "DD-PBE0": "0", "HISS": "0", "HSE06, relaxed": "+2"}, "those_methods_agree_on_it": false, "levels_with_every_charge_at_the_chosen_site_eV": {"(+2/0)": {"r²SCAN": -0.35, "HSE06": -0.61, "DD-PBE0": -1.15, "HISS": -1.06}, "(+2/+1)": {"r²SCAN": -0.01, "HSE06": -0.16, "DD-PBE0": -0.67, "HISS": -0.49}, "(+1/0)": {"r²SCAN": -0.69, "HSE06": -1.05, "DD-PBE0": -1.62, "HISS": -1.63, "HSE06, relaxed": -1.07}}, "correlation_energy_U_there,_the_second_electron's_level_less_the_first's_eV": {"r²SCAN": -0.68, "HSE06": -0.89, "DD-PBE0": -0.95, "HISS": -1.13}, "notes": ["At charge +2, the film doesn't go back once the defect is undone, but in r²SCAN stays 1.09 eV over where it began.", "At charge 0, the film doesn't go back once the defect is undone, but in r²SCAN stays 0.26 eV over where it began."], "note_on_the_runs": "A run of rough relaxations has up to four, with the time of all and the steps of the longest.", "run_times": ["rough r²SCAN relaxations of a search, in our DFT code, 40 runs (179 to 180 atoms): 42 to 1,029 s each on 8 vCPUs (AMD EPYC, Intel Xeon).", "relaxations with a learned potential, and not DFT, 2 runs (179 atoms): 7 s each on one shared H100.", "r²SCAN relaxation and single point, in our DFT code, 7 runs (179 to 180 atoms): 219 to 378 s each on 8 vCPUs (AMD EPYC, Intel Xeon).", "single points in HSE06, DD-PBE0, HISS, with the search for lower states, in our DFT code (179 atoms): 45 s on one H100.", "HSE06 relaxation and single point, in our DFT code (179 atoms): 24 s on one H100.", "rough r²SCAN relaxations of a search, in our DFT code, 11 runs (179 to 180 atoms): 137 to 1,739 s each on 4 vCPUs (AMD EPYC, Intel Xeon).", "single points in HSE06, DD-PBE0, HISS, with the search for lower states, in our DFT code, 4 runs (179 to 180 atoms): 38 to 82 s each on one H200.", "HSE06 relaxation and single point, in our DFT code, 4 runs (179 to 180 atoms): 22 to 39 s each on one H200.", "the molecule O₂ in each method, in our DFT code (2 atoms): 46 s on one H200.", "r²SCAN force constants by finite differences, in our DFT code (180 atoms): 324 s on 8 vCPUs (AMD EPYC).", "single points in r²SCAN, HSE06, DD-PBE0, HISS, with the search for lower states, in our DFT code (180 atoms): 117 s on one H200.", "single points in HSE06, with the search for lower states, in our DFT code (180 atoms): 40 s on one H200."]}